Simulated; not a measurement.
{"formula": "PbSb2Te4", "space_group": "R-3m", "property": "dielectric response", "method": {"name": "r²SCAN perturbation theory for the field, and r²SCAN+rVV10 finite displacements for the vibrations, at 0 K", "program": "dft", "known_error": "In our tests of r²SCAN on salts of Pb or Bi, without spin–orbit coupling, the static permittivity was typically 17% from the measured one and up to 68% (12 crystals), and the electronic permittivity was typically 26% too low where it was over 10 (6 crystals)."}, "notes": ["The indices and the reflectance, at normal incidence, hold well below the gap and above the vibrations, and the polarisability is by Clausius and Mossotti's relation. A single permittivity is a mean over directions, and the single index and the reflectance follow from the mean electronic permittivity. The principal indices are listed lowest first, and the birefringence is their spread.", "Tensors have x along a and y in the plane of a and b, and a Born tensor is that of the atom at its site's listed position, with a row for each direction of the field. An element's sites are numbered in the structure's order.", "The listed frequencies are harmonic, at Γ and transverse, with each degenerate set given once. Stability away from Γ wasn't calculated.", "The remaining notes are on the crystal's structure and ground state.", "Without spin–orbit coupling, the gap in r²SCAN+rVV10 of a compound of Pb, Bi or Po can be far wider than the real one, as it is in PbTe and Bi₂Te₃.", "With spin–orbit coupling a gap in r²SCAN+rVV10 is usually too narrow, so it needn't be nearer the real one than the gap without."], "caution": "Some of these results are doubtful; see the notes after them.", "structure": {"cell": {"a": 4.363, "c": 42.3}, "sites": [["Pb", "3a", 0, 0, 0], ["Sb", "6c", 0, 0, 0.4265], ["Te", "6c", 0, 0, 0.132], ["Te", "6c", 0, 0, 0.2862]], "relaxed_in": "r²SCAN+rVV10", "starting_structure": "a calculated one from the Materials Project"}, "values": {"static_permittivity": 156, "electronic_permittivity": 31.4, "ionic_permittivity": 125, "refractive_index": 5.6, "principal_refractive_indices": [4.957, 5.902, 5.902], "birefringence": 0.946, "reflectance_below_the_gap": 0.486, "electronic_polarisability_Å3_per_formula_unit": 50.5, "static_permittivity_tensor": [[215, 0, 0], [0, 215, 0], [0, 0, 38.2]], "electronic_permittivity_tensor": [[34.8, 0, 0], [0, 34.8, 0], [0, 0, 24.6]], "born_charges_e": [{"site": "Pb", "mean": 5.73, "tensor": [[5.74, 0, 0], [0, 5.74, 0], [0, 0, 5.7]]}, {"site": "Sb", "mean": 7.01, "tensor": [[8.89, 0, 0], [0, 8.89, 0], [0, 0, 3.25]]}, {"site": "Te1", "mean": -3.98, "tensor": [[-5.44, 0, 0], [0, -5.44, 0], [0, 0, -1.06]]}, {"site": "Te2", "mean": -5.89, "tensor": [[-6.32, 0, 0], [0, -6.32, 0], [0, 0, -5.04]]}], "infrared_active_frequencies_cm-1": [50, 55, 77, 103, 107, 158], "permittivity_that_each_adds": [33.3, 85.5, 0.02, 4.2, 1.37, 0.33], "other_optical_frequencies_cm-1": [33, 51, 94, 109, 115, 166], "highest_polar_longitudinal_frequency_cm-1": 163}, "ground_state": {"method": "r²SCAN+rVV10", "program": "dft", "energy_above_hull_meV_per_atom": 7, "magnetic_order": "none"}, "notes_on_the_results": {"notes": ["The least direct gap is only 0.48 eV in r²SCAN+rVV10, whose gaps are usually too narrow, and spin–orbit coupling is left out, so the electronic permittivity and the figures that follow from it may be far off.", "Of the 125 that the ions add to the mean permittivity, 85.5 comes from the vibration at 55 cm⁻¹ (kinetic energy 61% Sb and 38% Te) and 33.3 from that at 50 cm⁻¹ (70% Pb and 30% Te). The polar vibrations' mean frequency, weighted by what each adds and taken over inverse squares, is 55 cm⁻¹.", "The lowest optical vibration's kinetic energy is 58% Sb and 42% Te, and the highest one's 62% Sb and 38% Te.", "Spin–orbit coupling closes the gap in r²SCAN+rVV10, so these values, which leave it out, may be far off.", "The structure's symmetry forbids piezoelectricity."]}, "run_times": {"this_property": ["r²SCAN+rVV10 finite-difference Γ-point phonons with their ground state (7 atoms, 196 k-points): 63 s on 16 vCPUs (Intel Xeon).", "r²SCAN DFPT permittivity and Born charges with their ground state (7 atoms, 196 k-points, 392-point k-mesh for the density and further k-points of its own for the field's response): 6.4 min on 4 vCPUs (Intel Xeon 6975P-C).", "Together these used 42 vCPU-minutes."]}}